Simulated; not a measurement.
{"formula": "AgInTeSe", "space_group": "Cc", "property": "infrared spectrum", "method": {"name": "r²SCAN+rVV10, from the harmonic vibrations at Γ and the Born charges, with the response to a field in r²SCAN", "program": "dft", "known_error": "In our tests of r²SCAN on 200 measured infrared and Raman lines of 41 crystals, half of the frequencies were within 1.6% and nine in ten within 7%, soft ones worst, but no intensity was compared with a measurement."}, "notes": ["By symmetry, the optical modes are 10A′ + 11A″, seen in both Raman and infrared spectra.", "Only a few kinds of bond are examined in naming a mode's motion, so it may also stretch others.", "The lines are at their harmonic, transverse frequencies. Stability away from Γ wasn't calculated. Intensities are areas, averaged over directions and for a mole of the formula as it's written. A relative one has the largest as 100. Brackets give the direction of the field that is absorbed. Only the main shares of the kinetic energy are given.", "The values leave out spin–orbit coupling.", "The remaining notes are on the crystal's structure and ground state.", "r²SCAN+rVV10 puts Cu's and Ag's filled d levels too high, so such a compound's gap is typically 0.6 to 1.1 eV too narrow, and can close.", "With spin–orbit coupling a gap in r²SCAN+rVV10 is usually too narrow, so it needn't be nearer the real one than the gap without."], "values": {"infrared_active_lines": 21, "strongest_line_cm-1": 204, "its_intensity_km_per_mol": 126, "total_intensity_km_per_mol": 539, "highest_polar_longitudinal_frequency_cm-1": 220, "lines": [{"frequency_cm-1": 24, "symmetry": "A″ (∥ b)", "relative_intensity": 0, "raman_active": true, "kinetic_energy": "Ag 58%, Te 22%"}, {"frequency_cm-1": 24, "symmetry": "A′ (⊥ b)", "relative_intensity": 0, "raman_active": true, "kinetic_energy": "Ag 58%, Te 19%"}, {"frequency_cm-1": 43, "symmetry": "A′ (⊥ b)", "relative_intensity": 0, "raman_active": true, "kinetic_energy": "Ag 42%, In 31%"}, {"frequency_cm-1": 51, "symmetry": "A″ (∥ b)", "relative_intensity": 0, "raman_active": true, "kinetic_energy": "Ag 52%, In 23%, Te 18%"}, {"frequency_cm-1": 55, "symmetry": "A′ (⊥ b)", "relative_intensity": 0, "raman_active": true, "kinetic_energy": "In 49%, Te 18%, Ag 17%"}, {"frequency_cm-1": 56, "symmetry": "A″ (∥ b)", "relative_intensity": 0, "raman_active": true, "kinetic_energy": "In 43%, Ag 23%, Te 20%"}, {"frequency_cm-1": 105, "symmetry": "A″ (∥ b)", "relative_intensity": 4, "raman_active": true, "kinetic_energy": "Ag 62%, In 20%, Te 17%"}, {"frequency_cm-1": 107, "symmetry": "A′ (⊥ b)", "relative_intensity": 6, "raman_active": true, "kinetic_energy": "Ag 64%, In 20%"}, {"frequency_cm-1": 125, "symmetry": "A″ (∥ b)", "relative_intensity": 0, "raman_active": true, "kinetic_energy": "Ag 43%, In 39%", "motion": "stretches Ag–Se"}, {"frequency_cm-1": 128, "symmetry": "A′ (⊥ b)", "relative_intensity": 30, "raman_active": true, "kinetic_energy": "Te 58%, Ag 36%"}, {"frequency_cm-1": 129, "symmetry": "A″ (∥ b)", "relative_intensity": 5, "raman_active": true, "kinetic_energy": "Te 74%, Ag 17%"}, {"frequency_cm-1": 141, "symmetry": "A′ (⊥ b)", "relative_intensity": 2, "raman_active": true, "kinetic_energy": "Te 55%, Se 34%"}, {"frequency_cm-1": 149, "symmetry": "A″ (∥ b)", "relative_intensity": 9, "raman_active": true, "kinetic_energy": "Se 65%, Te 19%", "motion": "stretches Ag–Se"}, {"frequency_cm-1": 154, "symmetry": "A″ (∥ b)", "relative_intensity": 21, "raman_active": true, "kinetic_energy": "Te 50%, Se 32%, In 15%"}, {"frequency_cm-1": 154, "symmetry": "A′ (⊥ b)", "relative_intensity": 76, "raman_active": true, "kinetic_energy": "Se 56%, Ag 26%", "motion": "stretches Ag–Se"}, {"frequency_cm-1": 170, "symmetry": "A″ (∥ b)", "relative_intensity": 21, "raman_active": true, "kinetic_energy": "In 55%, Te 43%"}, {"frequency_cm-1": 171, "symmetry": "A′ (⊥ b)", "relative_intensity": 34, "raman_active": true, "kinetic_energy": "Te 48%, In 36%"}, {"frequency_cm-1": 186, "symmetry": "A′ (⊥ b)", "relative_intensity": 43, "raman_active": true, "kinetic_energy": "Se 47%, In 43%", "motion": "stretches In–Se"}, {"frequency_cm-1": 194, "symmetry": "A″ (∥ b)", "relative_intensity": 77, "raman_active": true, "kinetic_energy": "Se 65%, In 31%", "motion": "stretches In–Se"}, {"frequency_cm-1": 200, "symmetry": "A″ (∥ b)", "relative_intensity": 0, "raman_active": true, "kinetic_energy": "Se 63%, In 35%", "motion": "stretches In–Se"}, {"frequency_cm-1": 204, "symmetry": "A′ (⊥ b)", "relative_intensity": 100, "raman_active": true, "kinetic_energy": "Se 67%, In 32%", "motion": "stretches In–Se"}]}, "structure": {"cell": {"a": 8.888, "b": 8.899, "c": 7.527, "beta": 125.23}, "sites": [["Ag", "4a", 0, 0.1396, 0], ["In", "4a", 0.0198, 0.383, 0.4984], ["Te", "4a", 0.135, 0.1214, 0.7482], ["Se", "4a", 0.1362, 0.3796, 0.2495]], "relaxed_in": "r²SCAN+rVV10", "starting_structure": "a calculated one from the Open Quantum Materials Database"}, "ground_state": {"method": "r²SCAN+rVV10", "program": "dft", "energy_above_hull_meV_per_atom": 7, "magnetic_order": "none"}, "notes_on_the_results": {"notes": ["The Born charges, as means over directions and each element's atoms, are 1.23 for Ag, 2.84 for In, −1.77 for Te and −2.30 for Se. A line's dipole needn't follow from the mean Born charges, since their principal values run from −2.50 to −1.23 for Te and from −3.18 to −1.68 for Se."]}, "run_times": {"this_property": ["r²SCAN+rVV10 finite-difference Γ-point phonons with their ground state (8 atoms, 180 k-points): 3.7 min on 16 vCPUs (AMD EPYC).", "r²SCAN DFPT permittivity and Born charges with their ground state (8 atoms, 180 k-points, further k-points of its own for the field's response): 4.6 min on 16 vCPUs (AMD EPYC).", "Together these used 2.2 vCPU-hours."]}}